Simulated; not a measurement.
{"formula": "DyCu4Al8", "space_group": "I4/mmm", "property": "electric field gradients and quadrupole couplings", "method": {"name": "r²SCAN", "program": "our DFT code", "known_error": "In our tests on 74 crystals, 83 quadrupole couplings of various elements lay typically 10% from the measured ones, and within 25% four times in five, though small ones can be far off."}, "notes": ["The gradients are for atoms at rest. Vzz is the tensor's principal value of largest size. A coupling is the size of eQVzz/h, for the isotope's tabulated quadrupole moment Q (Stone, IAEA, INDC(NDS)-0833, 2021). A site's number counts its element's sites in the structure's order.", "In our tests on five metals of lanthanides with 4f in the core, each relaxed in both codes, our DFT code's and VASP's gradients at atoms other than the lanthanide and Pt differed by up to a quarter, and small ones and their asymmetries by more.", "Any hyperfine field from the 4f moments of Dy is left out.", "The remaining notes are on the crystal's structure and ground state.", "Dy is calculated as trivalent, with its 4f electrons held in the core, so their moment and levels are left out. Its PAW file is pslibrary's, regenerated with an added f projector that was set by agreement with VASP."], "caution": "Some of these results are doubtful; see the notes after them.", "values": {"sites": {"Dy": {"Vzz_1e21_V_per_m2": null}, "Cu": {"Vzz_1e21_V_per_m2": -2.15, "asymmetry": 0.61, "Vzz_axis": "at 19° to its shortest bond (to Cu)", "isotope": "63Cu", "quadrupole_coupling_size_MHz": 11.4, "highest_NQR_line_MHz": 6.05}, "Al1": {"Vzz_1e21_V_per_m2": 1.53, "asymmetry": 0.47, "isotope": "27Al", "quadrupole_coupling_size_MHz": 5.43, "highest_NQR_line_MHz": 1.57}, "Al2": {"Vzz_1e21_V_per_m2": 1.5, "asymmetry": 0.03, "isotope": "27Al", "quadrupole_coupling_size_MHz": 5.32, "highest_NQR_line_MHz": 1.6}}}, "structure": {"cell": {"a": 8.735, "c": 5.089}, "sites": [["Dy", "2a", 0, 0, 0], ["Cu", "8f", 0.25, 0.25, 0.25], ["Al", "8i", 0.3482, 0, 0], ["Al", "8j", 0.281, 0.5, 0]], "relaxed_in": "r²SCAN", "starting_structure": "a calculated one from the Materials Project"}, "ground_state": {"method": "r²SCAN", "program": "our DFT code", "energy_above_hull_meV_per_atom": 0, "magnetic_order_without_4f_moments": "none"}, "notes_on_the_results": {"notes": ["In 10²¹ V/m², Vzz comes out as +0.02 (asymmetry 0.00) at Dy. That isn't given as a value, since the 4f electrons are frozen as a round shell, which leaves out their own gradient.", "By Löwdin's projections, Cu's d orbitals hold 9.70 electrons, and dxy + dx²−y² − (dxz + dyz)/2 − dz² is −0.04, with z along the axis of Vzz. These counts move charge from anions to cations, so they compare only between sites with like neighbours, and to about 0.03 electron. A positive imbalance makes Vzz more positive, but uneven p orbitals, which aren't counted, often outweigh it.", "At Al1 and Al2, a coarser mesh of k-points may change the gradient by up to a quarter, or by 0.04 × 10²¹ V/m² where it is small."]}, "run_times": {"this_property": ["Our DFT code, r²SCAN single point with electric field gradients (13 atoms, 1,215 k-points): 11 s on 16 vCPUs (AMD EPYC).", "Our DFT code, r²SCAN single point with electric field gradients (13 atoms, 500 k-points): 22 s on 4 vCPUs (AMD EPYC).", "Our DFT code, r²SCAN single point (13 atoms, 500 k-points): 19 s on 4 vCPUs (AMD EPYC).", "Together these used 5.7 vCPU-minutes."]}}